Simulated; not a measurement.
{"formula": "KH3Se2O6", "space_group": "Pbcn", "property": "relaxed structure and ground state", "method": {"name": "vdW-DF2", "program": "VASP 6.6.1", "in_general": "The crystal is relaxed with density functional theory in VASP, a plane-wave PAW code, using vdW-DF2, a nonlocal van der Waals functional, with spin. DFT starts from a learned potential's guess (PET-MAD or PET-OMat) where that lies near the starting structure, and from the starting structure too where the guess goes far. A few collinear magnetic orders are tried wherever a moment survives, and the relaxation keeps the starting symmetry unless such an order lowers it. All this is at 0 K, for perfectly ordered crystals, without zero-point energy, spin–orbit coupling or a Hubbard U. VASP gives the energies, forces and stresses, and our own optimiser moves the atoms and the cell, with the stress corrected for the finite cutoff.", "caveats": ["In the real crystal, the H of each of the shortest hydrogen bonds lies in one of two places at random. Here it lies midway between them."]}, "values": {"volume_Å3_per_atom": 14.08, "density_g_per_cm3": 2.91, "formation_energy_eV_per_atom": -1.073, "band_gap_eV": 4.16, "least_direct_gap_eV": 4.16, "magnetic_order": "none"}, "structure": {"cell": {"a": 16.272, "b": 6.391, "c": 6.5}, "sites": [["K", "4c", 0, 0.1821, 0.25], ["H", "4c", 0, 0.6112, 0.25], ["H", "8d", 0.1763, 0.0729, 0.5431], ["Se", "8d", 0.1498, 0.3155, 0.8071], ["O", "8d", 0.0652, 0.4007, 0.6534], ["O", "8d", 0.1081, 0.1075, 0.9341], ["O", "8d", 0.2113, 0.1869, 0.6029]], "relaxed_in": "vdW-DF2", "starting_structure": "a calculated one from the Materials Project", "before_relaxation": {"space_group": "Pbcn", "cell": {"a": 16.252, "b": 6.403, "c": 6.478}, "sites": [["K", "4c", 0, 0.1886, 0.25], ["H", "4c", 0, 0.6233, 0.25], ["H", "8d", 0.172, 0.0585, 0.531], ["Se", "8d", 0.1502, 0.308, 0.7908], ["O", "8d", 0.0634, 0.3866, 0.6491], ["O", "8d", 0.1112, 0.1091, 0.9328], ["O", "8d", 0.2069, 0.1785, 0.5914]]}}, "notes_on_the_results": {"notes": ["Relaxed KH₃Se₂O₆: space group Pbcn, 48 atoms in the primitive cell, 14.08 Å³ per atom, 2.91 g/cm³", "Neighbours: K has 8 O at 2.75 to 3.15 Å. H1 has 2 O at 1.24 Å (173° apart). H2 has 1 O at 1.00 Å, and faces 1 O at 1.75 Å (O–H···O 174°). Se has 3 O (1 at 1.71, 1 at 1.79 and 1 at 1.85 Å) [SeO₃ trigonal pyramid]. O1 has 1 H at 1.24 Å, 1 Se at 1.79 Å and 2 K at 2.94 and 3.15 Å. O2 has 1 Se at 1.71 Å and 2 K at 2.75 and 2.82 Å. O3 has 1 H at 1.00 Å and 1 Se at 1.85 Å. The shortest K–K distance is 4.00 Å.", "The strongest bonds, judged by their lengths, form layers, and the shortest contact between those is Se–O at 2.97 Å.", "Formation energy: −1.073 eV per atom, from bcc K (space group Im-3m), H₂ molecules, trigonal Se (space group P3_121) and O₂ molecules.", "Magnetism: no moments survive from a start with parallel spins.", "Band gap (vdW-DF2): 4.16 eV, direct, at Γ."]}, "run_times": {"this_calculation": ["The learned potential PET-MAD, first guess at the structure, which DFT may not use (48 atoms): 16 s on 4 vCPUs (AMD EPYC).", "VASP, vdW-DF2 single point (48 atoms, 8 k-points, spin-polarised, light settings): 3.0 min on 32 vCPUs (AMD EPYC).", "The learned potential PET-OMat, finite-difference Hessian to precondition DFT's relaxation, 2 runs (48 atoms): 11 to 12 s each on 4 vCPUs (AMD EPYC).", "VASP, vdW-DF2 relaxation, 2 runs (48 atoms): 11 min (8 k-points, 7 steps) and 15 min (32 k-points, 3 steps) on 32 vCPUs.", "VASP, vdW-DF2 single point with band energies (48 atoms, 18 k-points, bands at 40 k-points): 10 min on 32 vCPUs (AMD EPYC).", "Together these used 21 vCPU-hours."]}}